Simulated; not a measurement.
{"formula": "Ca5C2Se", "space_group": "Cm", "property": "band gap", "method": {"name": "HSE06, without phonons or spin–orbit coupling", "program": "dft", "known_error": "In our tests HSE06 closed several narrow gaps, of up to 0.3 eV, and an optical one of 0.75 eV. A zero can also be false where the real crystal has a lower symmetry."}, "notes": ["The calculation keeps the crystal's symmetry, so it could miss a gap that needs orbitals or charges to order, or atoms to pair."], "caution": "The crystal's structure or ground state is in some doubt; see the notes after the results.", "structure": {"cell": {"a": 7.167, "b": 3.927, "c": 16.597, "beta": 92.76}, "sites": [["Ca", "2a", 0, 0, 0], ["Ca", "2a", 0.0334, 0, 0.3979], ["Ca", "2a", 0.306, 0, 0.5887], ["Ca", "2a", 0.6681, 0, 0.8013], ["Ca", "2a", 0.706, 0, 0.1972], ["C", "2a", 0.5987, 0, 0.5129], ["C", "2a", 0.7374, 0, 0.4683], ["Se", "2a", 0.9842, 0, 0.7007]], "relaxed_in": "r²SCAN", "starting_structure": "a calculated one from the Open Quantum Materials Database"}, "values": {"band_gap_eV": 0.0}, "ground_state": {"method": "r²SCAN", "program": "dft", "energy_above_hull_meV_per_atom": 91, "band_gap_eV": 0.0, "magnetic_order": "none"}, "notes_on_the_results": {"notes": ["The remaining notes are on the crystal's structure and ground state.", "No moments are counted, by the atomic spheres and the net moment, but the run that gives the ground state's energy is spin-polarised, which the real crystal may not be. Its spin density's absolute value adds up to 0.19 μB per atom. Other results here may be for a state without spin."]}, "run_times": {"this_property": ["HSE06 single point with band energies (8 atoms, 80 k-points, bands at 14 k-points): 32 s on 16 vCPUs (AMD EPYC)."]}}